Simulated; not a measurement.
{"formula": "Sb2TeS2", "space_group": "R3m", "property": "electronic permittivity and Born charges", "method": {"name": "HSE06 perturbation theory, with the ions held, on the structure from r²SCAN+rVV10", "program": "dft", "known_error": "In our tests of HSE06 on 19 crystals without moments, the electronic permittivity was typically 2% from the measured one, and at worst 35% too low."}, "notes": ["Those differ slightly, which adds to the error of any difference between the runs, and can by itself fail a check.", "The indices and the reflectance, at normal incidence, hold well below the gap and above the vibrations, and the polarisability is by Clausius and Mossotti's relation. A single permittivity is a mean over directions, and the single index and the reflectance follow from the mean electronic permittivity. The principal indices are listed lowest first, and the birefringence is their spread.", "Tensors have x along a and y in the plane of a and b, and a Born tensor is that of the atom at its site's listed position, with a row for each direction of the field. An element's sites are numbered in the structure's order.", "The structure's stability wasn't tested in HSE06.", "The values leave out spin–orbit coupling.", "The remaining notes are on the crystal's structure and ground state.", "Without spin–orbit coupling, a narrow gap in r²SCAN+rVV10 of a compound of Sb, Te, Hg or Tl can be too wide as well as too narrow.", "With spin–orbit coupling a gap in r²SCAN+rVV10 is usually too narrow, so it needn't be nearer the real one than the gap without."], "caution": "Some of these results are doubtful; see the notes after them.", "structure": {"cell": {"a": 4.026, "c": 28.719}, "sites": [["Sb", "3a", 0, 0, 0], ["Sb", "3a", 0, 0, 0.2121], ["Te", "3a", 0, 0, 0.3958], ["S", "3a", 0, 0, 0.6048], ["S", "3a", 0, 0, 0.8312]], "relaxed_in": "r²SCAN+rVV10", "starting_structure": "a calculated one from the Alexandria database"}, "values": {"electronic_permittivity": 18.8, "refractive_index": 4.34, "principal_refractive_indices": [3.412, 4.731, 4.731], "birefringence": 1.319, "reflectance_below_the_gap": 0.391, "electronic_polarisability_Å3_per_formula_unit": 27.4, "electronic_permittivity_tensor": [[22.4, 0, 0], [0, 22.4, 0], [0, 0, 11.6]], "born_charges_e": [{"site": "Sb1", "mean": 4.66, "tensor": [[5.82, 0, 0], [0, 5.82, 0], [0, 0, 2.34]]}, {"site": "Sb2", "mean": 6.46, "tensor": [[8.39, 0, 0], [0, 8.39, 0], [0, 0, 2.58]]}, {"site": "Te", "mean": -1.83, "tensor": [[-2.67, 0, 0], [0, -2.67, 0], [0, 0, -0.15]]}, {"site": "S1", "mean": -4.9, "tensor": [[-5.83, 0, 0], [0, -5.83, 0], [0, 0, -3.04]]}, {"site": "S2", "mean": -4.39, "tensor": [[-5.72, 0, 0], [0, -5.72, 0], [0, 0, -1.73]]}]}, "ground_state": {"method": "r²SCAN+rVV10", "program": "dft", "energy_above_hull_meV_per_atom": 44, "magnetic_order": "none"}, "notes_on_the_results": {"notes": ["The field's k-mesh was a little too coarse. So HSE06's response is corrected by two thirds of the change that r²SCAN shows from that mesh to a converged one, since HSE06's electronic permittivity changed by about that share in our tests. Uncorrected, the mean electronic permittivity is 18.30.", "Where the gap without exact exchange is narrow or closed, as it is here, HSE06's electronic permittivity can be far off."]}, "run_times": {"this_property": ["HSE06 single point (5 atoms, 100 k-points): 14 s on 16 vCPUs (AMD EPYC).", "HSE06 DFPT permittivity and Born charges with their ground state (5 atoms, 100 k-points): 9.3 min on 16 vCPUs (AMD EPYC).", "HSE06 DFPT permittivity and Born charges with their ground state (5 atoms, 392 k-points): 41 min on 32 vCPUs (AMD EPYC).", "r²SCAN DFPT permittivity and Born charges with their ground state (5 atoms, 100 k-points): 1.8 min on 4 vCPUs (AMD EPYC).", "r²SCAN DFPT permittivity and Born charges with their ground state (5 atoms, 392 k-points): 2.4 min on 16 vCPUs (AMD EPYC).", "r²SCAN DFPT permittivity and Born charges with their ground state (5 atoms, 200 k-points, 1,350-point k-mesh for the density and further k-points of its own for the field's response): 66 s on 16 vCPUs (AMD EPYC).", "Together these used 26 vCPU-hours."]}}